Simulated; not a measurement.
{"formula": "CdZn4Se5", "space_group": "I-4m2", "property": "point defect", "of": {"defect": "Se on Zn's site", "site": ["Zn", "4e", 0, 0, 0.2019]}, "method": {"name": "HSE06 supercell at one k-point, with the atoms held where r²SCAN left them after a search in PBEsol, and corrected for its size", "program": "VASP 6.6.1, with our DFT code for the band gap and the permittivities, and pydefect 0.10.1 for the correction", "known_error": "This sort of defect wasn't checked systematically, but donors' levels deeper than 0.1 eV were 0.3 eV from measured ones on average, and anion vacancies' 0.5 eV."}, "notes": ["Only the nearest neighbours are listed, so longer bonds may be left out.", "The remaining notes are on the crystal's structure and ground state.", "The gap in r²SCAN is typically 20 to 30% too narrow, by our tests."], "caution": "Some of these results are doubtful; see the notes after them.", "structure": {"cell": {"a": 4.057, "c": 28.986}, "sites": [["Cd", "2a", 0, 0, 0], ["Zn", "4e", 0, 0, 0.2019], ["Zn", "4e", 0, 0, 0.3944], ["Se", "2c", 0, 0.5, 0.25], ["Se", "4f", 0, 0.5, 0.0578], ["Se", "4f", 0, 0.5, 0.6537]], "relaxed_in": "r²SCAN", "starting_structure": "a calculated one from the Materials Project"}, "values": {"host_band_gap_eV": 2.11, "stable_charges": [2, 1, 0, -2], "further_charges_may_be_stable": true, "transition_levels": [{"charges": "+2/+1", "above_valence_band_eV": 0.19, "below_conduction_band_eV": 1.92}, {"charges": "+1/0", "above_valence_band_eV": 0.53, "below_conduction_band_eV": 1.58}, {"charges": "0/-2", "above_valence_band_eV": 1.87, "below_conduction_band_eV": 0.24}]}, "ground_state": {"method": "r²SCAN", "program": "our DFT code", "energy_above_hull_meV_per_atom": 9, "magnetic_order": "none"}, "notes_on_the_results": {"notes": ["Charges from +4 to −2 were calculated, in a supercell of 90 atoms whose images lie 12.2 Å apart. There, at one mean-value k-point, away from Γ, VASP relaxed 25 defect structures with PBEsol, and then, with r²SCAN, the best at each charge that the defect held. A relaxation stops, often at its first step in the second functional, once it is predicted to gain under 4 meV more in the first or 8 meV in the second, and that gain is counted. One that runs out of steps may have up to 50 meV left. The size correction (after Kumagai and Oba) uses a static permittivity of 9.6 to 9.8 by axis. Of two sites it is on the one that is lowest at a charge of +4, by 0.02 eV in PBEsol. Its other charges were started only there, and on another site its levels may differ.", "VASP then ran HSE06 on five of the defect's structures and on the perfect cell, with the atoms held. Those are the states that were stable in r²SCAN or might become so, and the hybrid hasn't tested any other charge. The valence-band top is the perfect cell's highest level, moved by r²SCAN's step from its k-point to the true top, and the gap of 2.1 eV is HSE06's by our DFT code.", "As the Fermi level rises through the gap, the defect's charge goes from +2 to +1, then 0, then −2. (+2/+1) lies 0.19 eV above the valence-band top and 1.92 eV below the conduction-band bottom. (+1/0) lies 0.53 eV above the valence-band top and 1.58 eV below the conduction-band bottom. (0/−2) lies 1.87 eV above the valence-band top and 0.24 eV below the conduction-band bottom. It takes more than one electron at once, but there the charge −1 lies 0.01 eV higher, so near that a negative U isn't shown.", "Counting from the valence-band top, the study from r²SCAN's energies, in the same gap, has (+2/+1) at 0.20 eV; (+1/0) at 0.61 eV; (0/−2) at 1.82 eV.", "At a charge of +2, it has 4 Se at 2.58 to 2.62 Å, where Zn had 4 Se at 2.46 Å. At a charge of +1, with one unpaired electron and 83% of the atoms' spin on two Se, it has 4 Se at 2.54 to 3.05 Å, where Zn had 4 Se at 2.46 Å, and lies 0.5 Å off the site. At a charge of 0, it has 3 Se at 2.53 to 2.58 Å, where Zn had 4 Se at 2.46 Å (of which 1 Se is now 3.32 Å away), and lies 0.9 Å off the site. At a charge of −2, it has 2 Se at 2.48 to 2.81 Å and 2 Zn at 2.52 to 2.59 Å, where Zn had 4 Se at 2.46 Å (of which 2 Se are now 3.48 to 3.50 Å away), and lies 1.6 Å off the site, and one Se atom has moved 1.2 Å away from the defect's site.", "That near the valence-band top, and at so high a charge, (+2/+1) may not lie in the gap at all, given the error of the correction for the cell's size. That near the conduction-band bottom, and at so high a charge, (0/−2) may not lie in the gap at all, given the error of the correction for the cell's size.", "The remaining notes are on the crystal's structure and ground state.", "Learned potentials relaxed some other structures of this formula and put them higher, and DFT didn't calculate them, so one may still be lower."]}, "run_times": {"this_property": ["Our DFT code, r²SCAN single point (10 atoms, 49 k-points): 10 s on 4 vCPUs (AMD EPYC).", "Our DFT code, HSE06 single point with band energies (10 atoms, 49 k-points, bands at 1 k-point): 58 s on 16 vCPUs (AMD EPYC).", "Our DFT code, r²SCAN single point with band energies (10 atoms, 81 k-points, bands at 4 k-points): 14 s on 4 vCPUs (AMD EPYC).", "Our DFT code, r²SCAN DFPT Γ-point phonons, permittivity and Born charges with their ground state (10 atoms, 81 k-points, 200-point k-mesh for the density and further k-points of its own for the field's response): 99 s on 16 vCPUs (AMD EPYC).", "pydefect, finite-size charge corrections, 28 runs: 2 to 3 s each on 4 vCPUs, summing to 69 s.", "Its runs, timed or not, include those on the perfect crystal, and the semilocal search for the defect's structures."]}}